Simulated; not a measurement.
{"formula": "MgRhIr2", "space_group": "Imm2", "property": "optical response and colour of a metal", "method": {"name": "r²SCAN", "program": "dft", "known_error": "In our tests on 21 metals, its reflectance near 633 nm missed the measured one by 4 percentage points in the median, but by 19 to 28 in copper, TiN and AuAl₂, and in an earlier test by 38 in VN."}, "notes": ["The spectrum is that of independent particles, without local fields or spin–orbit coupling. The free electrons' damping isn't calculated, but taken as 0.1 eV. The transitions between bands are smeared by 0.1 eV, and their lifetimes, which would smooth peaks and dips, are left out.", "A reflectance is a flat surface's at normal incidence, and the colour is that of its mirror reflection in daylight. They and ε are means over polarisations. The film is free-standing and has that mean ε, and the sunlight is AM1.5G. The sphere is far smaller than the wavelength, and a value for a range is a mean over photon energy.", "The lowest plasmon is taken as the first energy at which ε₁ rises through zero with an ε₂ under 2, or under 5 if that zero is sharp."], "values": {"unscreened_plasma_energy_of_free_electrons_eV": 5.63, "least_unscreened_plasma_energy_over_polarisations_eV": 3.68, "polarisation_of_plasmon_and_onset": "along a", "lowest_plasmon_eV": null, "interband_onset_eV": null, "reflectance_percent": {"450 nm": 66, "550 nm": 65, "633 nm": 66, "650 nm": 66}, "permittivity_at_633_nm": {"ε1": -8.1, "ε2": 34}, "interband_ε2": {"0.5 eV": 65, "0.75 eV": 70, "1 eV": 51, "1.25 eV": 44, "1.5 eV": 43, "2 eV": 33, "3 eV": 18, "5 eV": 6.0}, "plasmonic_quality_−ε1/ε2_at_633_nm": 0.24, "colour_CIELAB": {"L*": 85, "a*": 0, "b*": 0, "C*": 0}, "sunlight_absorbed_by_an_opaque_piece_percent": 32, "daylight_through_a_10_nm_film_percent": 13, "width_of_hyperbolic_range_eV": 0.0, "absorption_of_a_small_sphere_in_water_um2_per_um3": {"400 to 700 nm": 9.7, "700 to 1350 nm": 3.1}, "mean_interband_ε2_from_800_to_2500_nm": 54}, "structure": {"cell": {"a": 2.747, "b": 8.792, "c": 4.731}, "sites": [["Mg", "2a", 0, 0, 0], ["Rh", "2b", 0, 0.5, 0.0148], ["Ir", "4d", 0, 0.2453, 0.3312]], "relaxed_in": "r²SCAN", "starting_structure": "a calculated one, made by putting other elements into a structure from the Materials Project or the Crystallography Open Database and relaxing it with the learned potential PET-OMat"}, "ground_state": {"method": "r²SCAN", "program": "dft", "energy_above_hull_meV_per_atom": 0, "magnetic_order": "none"}, "notes_on_the_results": {"notes": ["The free electrons' plasma energy is 5.63 eV (7.1 along a, 3.7 along b and 5.5 along c). The plasmon is given for light polarised along a, where the crystal conducts best. That polarisation's ε₁ first rises through zero at 6.88 eV, but with an ε₂ of 4.0 that is too damped to count as a plasmon. With such a loss a zero counts only if its width is under a fifth of its energy, and this one's width is 3.28 eV. That polarisation has no plasmon up to 24 eV.", "For light polarised along a, the ε₂ of the transitions between bands is already over 1 at 0.3 eV, the lowest energy that is looked at, so no onset is given.", "At 633 nm, depending on the polarisation, it reflects 69% along a, 66% along b and 64% along c, a contrast of 6 points by the unrounded values.", "The absorption of a small sphere of it in water has no strong, clear peak between 0.5 and 5 eV, but rises to 89 μm² per μm³ by 5 eV. The sphere's plasmon needs ε₁ near −3.5 and a small ε₂.", "From 0.33 eV to 0.90 eV, ε₁ is negative for one polarisation and positive for another, and that is the widest of several such stretches. But to count as hyperbolic it has to be larger in size than ε₂ in both, and no such range is 0.05 eV wide. Within that stretch it comes nearest at 0.64 eV, where ε is −67 + 81i along a, 27 + 91i along b and −39 + 59i along c."]}, "run_times": {"this_property": ["r²SCAN single point with independent-particle optics (4 atoms, 1,080 k-points, 34 empty bands, k·p interpolation between the k-points): 11 min on 4 vCPUs (AMD EPYC)."]}}